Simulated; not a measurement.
{"formula": "Ta3NbS6", "space_group": "P6_322", "property": "relaxed structure and formation energy", "method": {"name": "r²SCAN", "program": "dft", "known_error": "On compounds other than oxides and halides in our tests, it missed measured formation enthalpies by 0.06 eV per atom and volumes by 1.6% on average. Its competing phases and elements may have used any of our builds. Put on one zero, their energies agreed within 0.13 meV per atom in nine of ten, but about one magnetic run in fifty ended in another state."}, "notes": ["A learned potential took the relaxation's first steps, and DFT finished it. No distortion of lower symmetry was looked for, except any that an order of spins or orbitals brings, so the crystal may be unstable against one.", "The values with spin–orbit coupling rest on a further run, with no atom moved and the spins started along c. All the others leave it out.", "The hull is built from a list of measured and predicted phases of these elements, in the same method. Most of those were relaxed by a learned potential and then loosely by DFT, which in a few left the potential's cell as it was.", "In our tests the cohesive energies of 22 transition metals missed by 0.4 eV per atom on average, and a compound carries its elements' errors in proportion.", "A label such as Ta1 counts that element's sites, in the structure's order.", "The formation energy is relative to bcc Ta, bcc Nb and orthorhombic S₈.", "Our list of phases has no other structure of this formula, so none was compared.", "r²SCAN can choose the wrong magnetic order, or give one to a crystal that really has none."], "caution": "Some of these results are doubtful; see the notes after them.", "structure": {"cell": {"a": 5.774, "c": 12.749}, "sites": [["Ta", "2a", 0, 0, 0], ["Ta", "4f", "1/3", "2/3", 0.5015], ["Nb", "2c", "1/3", "2/3", 0.25], ["S", "12i", 0.0002, 0.3318, 0.8772]], "relaxed_in": "r²SCAN", "before_relaxation": {"source": "a calculated one from the Open Quantum Materials Database", "space_group": "P6_322", "cell": {"a": 5.774, "c": 12.762}, "sites": [["Ta", "2a", 0, 0, 0], ["Ta", "4f", "1/3", "2/3", 0.501], ["Nb", "2c", "1/3", "2/3", 0.25], ["S", "12i", 0.0018, 0.3324, 0.8763]]}}, "values": {"formation_energy_eV_per_atom": -1.282, "energy_above_hull_meV_per_atom": 0, "cohesive_energy_eV_per_atom": 6.08, "band_gap_eV": 0.19, "gap_is_direct": false, "least_direct_gap_eV": 0.42, "density_g_per_cm3": 7.47, "volume_Å3_per_atom": 18.4, "magnetic_order": "antiferromagnetic", "kind_of_order_is_decided_in_this_method": true, "net_moment_μB_per_formula_unit": 0.0, "formation_energy_with_spin_orbit_eV_per_atom": -1.275, "band_gap_with_spin_orbit_eV": 0.18, "dimensions_of_bonding": 3, "is_polar": false, "nearest_neighbours_Å": {"Ta–S": 2.47, "Nb–S": 2.52}, "neighbours": {"Ta1": "6 S at 2.47 Å and 6 Ta at 3.33 Å [TaS₆ trigonal prism]", "Ta2": "6 S (3 at 2.47 and 3 at 2.50 Å), 1 Nb at 3.21 Å and 6 Ta at 3.33 Å [TaS₆ trigonal prism]", "Nb": "6 S at 2.52 Å and 2 Ta at 3.21 Å [NbS₆ octahedron, angles 83 to 97°]", "S": "3 Ta (2 at 2.47 and 1 at 2.50 Å) and 1 Nb at 2.52 Å"}, "lowest_mixture_of_other_formulas": [{"formula": "Ta4NbS8", "space_group": "P6_3/mmc", "share_of_atoms": 0.867, "formation_energy_eV_per_atom": -1.28, "structure_is_by_analogy": true}, {"formula": "Nb3S4", "space_group": "P6_3/m", "share_of_atoms": 0.078, "formation_energy_eV_per_atom": -1.303, "structure_is_from": "the Materials Project"}, {"formula": "Ta3S2", "space_group": "Aem2", "share_of_atoms": 0.056, "formation_energy_eV_per_atom": -0.88, "structure_is_from": "the Materials Project"}], "energy_above_that_mixture_meV_per_atom": -22}, "notes_on_the_results": {"notes": ["Through its 6 S, Ta1 shares edges with 6 Ta, and corners with 6 Nb. Through its 6 S, Ta2 shares a face with 1 Nb, edges with 6 Ta, and corners with 3 Nb. Through its 6 S, Nb shares faces with 2 Ta, and corners with 12 Ta.", "The relaxed crystal is itself among the listed phases, one from OQMD.", "The band gap is indirect, from Γ to M. The least direct gap lies at Γ.", "Calculated moments can open a gap as narrow as this crystal's in one that is really a metal, as r²SCAN's do in TaSe₂, though a real gap may also be wider."]}, "run_times": {"relaxation_and_ground_state": ["The learned potential PET-MAD, first guess at the structure, which DFT may not use (20 atoms): 18 s on 4 vCPUs (AMD EPYC).", "r²SCAN single point, 5 runs (20 atoms): from 13 s (50 k-points, light settings) to 26 s (50 k-points, spin-polarised, light settings) on 4 vCPUs (AMD EPYC), summing to 1.7 min.", "r²SCAN single point, 7 runs (spin-polarised): from 13 s (40 atoms, 25 k-points, light settings) to 28 s (40 atoms, 36 k-points, light settings) on 16 vCPUs (AMD EPYC), summing to 2.4 min.", "r²SCAN relaxation (20 atoms, 75 k-points, spin-polarised, 6 steps): 17 s on 16 vCPUs (AMD EPYC).", "r²SCAN single point with band energies, 3 runs (20 atoms, spin-polarised): from 13 s (50 k-points, bands at 10 k-points) to 42 s (147 k-points, bands at 70 k-points) on 16 vCPUs (AMD EPYC), summing to 71 s.", "r²SCAN+SOC single point with band energies (20 atoms, 50 k-points, bands at 10 k-points): 33 s on 16 vCPUs (AMD EPYC).", "Together these used 78 vCPU-minutes."]}}